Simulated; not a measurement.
{"formula": "ZrCuIn", "space_group": "F-43m", "property": "plasma frequency and Fermi velocity", "method": {"name": "r²SCAN", "program": "The DFT code and BoltzTraP2 26.3.1", "known_error": "In our tests on 28 metals, its plasma frequencies missed the measured ones by 13% in the median and were mostly too high, most of all in the magnets Fe and FeSn, at 1.7 and 2.6 times the measured."}, "notes": ["BoltzTraP2 interpolated the bands from 752 irreducible k-points. The sums over the Fermi surface are at 300 K, without spin–orbit coupling. The plasma frequency is Drude's, unscreened. All electrons are taken to have one mean free path λ, which isn't calculated. Correlations that make electrons heavier are left out."], "caution": "Some of these results are doubtful; see the notes after them.", "structure": {"cell": {"a": 6.201}, "sites": [["Zr", "4a", 0, 0, 0], ["Cu", "4c", 0.25, 0.25, 0.25], ["In", "4b", 0.5, 0.5, 0.5]], "relaxed_in": "r²SCAN", "starting_structure": "a calculated one from the Alexandria database"}, "values": {"plasma_frequency_eV": 0.5, "rms_fermi_velocity_1e5_m_per_s": 2.89, "resistivity_times_mean_free_path_1e-16_ohm_m2": 696}, "ground_state": {"method": "r²SCAN", "program": "dft", "energy_above_hull_meV_per_atom": 6, "magnetic_order": "none"}, "notes_on_the_results": {"notes": ["On their own k-mesh, these sums have 0.023 states per eV and atom at the Fermi level.", "In this method it has few carriers, whose number rests on a slight overlap of the bands, so these figures are only rough.", "The remaining notes are on the crystal's structure and ground state.", "Learned potentials relaxed some other structures of this formula and put them higher, and DFT didn't calculate them, so one may still be lower.", "The ground state's bands, in r²SCAN, touch or overlap only slightly, and that functional can close a real gap."]}, "run_times": {"this_property": ["r²SCAN single point with band energies, 7 runs (3 atoms, 9×9×9 k-mesh): from 5 s (bands at 56 k-points) to 18 s (bands at 752 k-points) on 4 vCPUs (AMD EPYC), summing to 75 s.", "BoltzTraP2, band interpolation and Boltzmann transport, 4 runs (3 atoms, 4 bands): from 4 s (120 irreducible k-points) to 15 s (752 irreducible k-points) on 4 vCPUs (Intel Xeon), summing to 32 s.", "Together these used 7.1 vCPU-minutes."]}}